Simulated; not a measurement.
{"formula": "Sr5Pd2Sn", "space_group": "I4/mcm", "property": "magnetic moments under pressure", "method": {"name": "r²SCAN, from cells of slightly less and more volume with the shape and atoms relaxed, at 0 K", "program": "dft", "known_error": "In our tests of r²SCAN on three strongly magnetic metals, the net moment's fall with pressure was within 12% of the measured one in two of them, but three times too small in YFe₂, and in 29 crystals whose d ln m/d ln V was 1 or more, another meta-GGA found no magnetic order in half, and typically differed by a factor of two in the rest."}, "notes": ["The values leave out spin–orbit coupling."], "caution": "The crystal's structure or ground state is in some doubt; see the notes after the results.", "structure": {"cell": {"a": 8.348, "c": 15.323}, "sites": [["Sr", "4c", 0, 0, 0], ["Sr", "16l", 0.1707, 0.6707, 0.1372], ["Pd", "8h", 0.3813, 0.8813, 0], ["Sn", "4a", 0, 0, 0.25]], "relaxed_in": "r²SCAN", "starting_structure": "a calculated one from the Alexandria database"}, "values": {"log_moment_slope_with_log_volume": -1.93, "hydrostatic_bulk_modulus_GPa": 31.3}, "ground_state": {"method": "r²SCAN", "program": "dft", "energy_above_hull_meV_per_atom": 14, "magnetic_order": "ferromagnetic", "kind_of_order_is_decided_in_this_method": false}, "notes_on_the_results": {"notes": ["With 2% less and more volume (steps of 0.02 in ln V), and the shape and atoms relaxed, in the same magnetic order, the pressure changes by +0.65 and −0.60 GPa, which is a bulk modulus of 31.3 GPa. Each 1% of volume changes a by 0.28% and c by 0.43%.", "The integral of the spin density's size, which is 0.08 μB per atom, changes by +3.78% when squeezed and by −3.95% when stretched, so d ln m/d ln V is −1.93. The net moment changes by +0.010 and −0.012 μB per formula unit.", "The remaining notes are on the crystal's structure and ground state.", "The magnetic order is undecided, since no order with opposed spins was tried. DFT often gives a metal weak moments that the real one lacks, so this one's may not be real."]}, "run_times": {"this_property": ["r²SCAN relaxation in a fixed cell, 5 runs (16 atoms, 200 k-points, spin-polarised): from 32 s to 97 s (both of those: 1 step) on 16 vCPUs, summing to 4.7 min."]}}